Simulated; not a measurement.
{"material": "In₀.₇₅Al₀.₂₅P/ZnS₀.₄₃₇₅Te₀.₅₆₂₅ on InP(110)", "family": "junctions between semiconductors of different families", "design": {"substrate": "InP", "face": "110", "first": "In0.75Al0.25P", "second": "ZnS0.4375Te0.5625"}, "junction": "In₀.₇₅Al₀.₂₅P/ZnS₀.₄₃₇₅Te₀.₅₆₂₅ on InP(110)", "substrate": "InP", "face": "110", "method": "VASP. Each layer is strained to the substrate's lattice and relaxed in r²SCAN+rVV10. Its band edges are HSE06's, plus the shift that spin–orbit coupling gives the valence edge in r²SCAN. A superlattice of the two, relaxed in r²SCAN, lines them up. An alloy's conduction edge is the centre of its lowest unfolded valley. Its valence edge comes from the centre of its cell's three top levels, split again by the standard three-band formula, with its parents' calculated splitting under this strain and the cell's own strength of spin–orbit coupling.", "check_against_measurements": {"summary": "Against 14 measured junctions between families, the barrier for holes missed by 0.38 eV on average and by up to 0.75. Ten have germanium or its tin alloy as one side, six of them from one laboratory, and all ten steps came out too large in size. Only two join a III–V to a II–VI, and both came out about 0.2 eV too small. The other two, with silicon and copper chloride, came out 0.6 eV too small, and silicon-rich layers were left out of these rules after that was seen. Ten were measured on (001), where the offset depends on the interface's make-up, and all were calculated on (110). Barriers for electrons missed by 0.34 on average, their changes were no better than predicting none, and the gaps weren't scored.", "properties": {"barrier for holes": {"bar": "missed, with values 0.38 eV off on average against a bar of 0.34, though its error in a change is 0.17 where predicting no change has 0.49", "least_change_taken_as_resolved": "0.65 eV"}}, "failed": {"barrier for electrons": "an error in a change of 0.34 eV, against a bar of 0.17 and 0.33 for predicting no change"}}, "limits": "The atoms are at rest and the interfaces abrupt. Each layer is taken as coherent and uniform, whether or not it could be grown so. This method's gaps are mostly too small, by up to about 0.3 eV in cubic III–V compounds, 0.5 in cubic II–VI ones and 0.9 in ZnO, so it can close a narrow gap that is really open. Real interfaces between families mix and dope each other, which is left out. Against the centre of the top levels in cells of 256 atoms, in r²SCAN without spin–orbit coupling, an alloy's valence edge was mostly within 0.04 eV, but up to 0.12 too low in alloys of very unlike anions, whose highest, partly localised level lay up to 0.18 above it. The small cell also mixes the valleys, so the conduction edge can lie 0.3 eV above the cell's lowest level, and is then uncertain by about 0.1.", "definition": "A barrier is the step in energy that a carrier meets in passing from the first layer into the second, as the mean of the superlattice's two interfaces. For electrons it is the second layer's conduction edge less the first's, and for holes the first layer's valence edge less the second's.", "barriers_eV": {"HSE06": {"electrons": 0.253, "holes": 0.009}, "HSE06 with spin–orbit coupling": {"electrons": 0.253, "holes": -0.121}}, "alignment_as_calculated": "of type II, with electrons in the first layer and holes in the second, whose edges lie 1.55 eV apart, though its smaller barrier is near enough to zero for the method's error to change the type", "first_layer": {"material": "In0.75Al0.25P", "cell": "one special quasirandom structure of 32 atoms", "unstrained_a_by_Vegards_law_A": 5.78, "mean_strain_in_plane_percent": 1.82, "strain_along_growth_axis_percent": -1.28, "mean_tensile_stress_in_plane_GPa": 2.8, "mean_bond_lengths_A": {"Al–P": 2.413, "In–P": 2.562}, "band_gap_eV": {"HSE06": 1.673, "HSE06 with spin–orbit coupling": 1.668}, "HSE06_valleys_above_conduction_edge_eV": {"Γ": [0.0], "L": [0.47, 0.49, 0.72, 0.71], "X": [0.56, 0.58, 0.53], "Δ": [0.63, 0.64, 0.61]}, "splitting_of_top_two_valence_bands_from_its_parents_under_this_strain_eV": 0.173, "small_cells_own_highest_level_above_the_valence_edge_eV": 0.016, "structure_before_relaxing": {"cell_A": [[8.323, 0.0, 0.0], [0.0, 11.77, 0.0], [0.0, 0.0, 8.086]], "symbols": ["In", "P", "In", "P", "In", "P", "In", "P", "In", "P", "In", "P", "Al", "P", "Al", "P", "In", "P", "In", "P", "Al", "P", "In", "P", "In", "P", "In", "P", "Al", "P", "In", "P"], "positions_A": [[0.0, 0.0, 1.011], [0.0, 1.471, 3.032], [2.081, 2.942, 3.032], [2.081, 4.414, 1.011], [0.0, 0.0, 5.054], [0.0, 1.471, 7.076], [2.081, 2.942, 7.076], [2.081, 4.414, 5.054], [0.0, 5.885, 1.011], [0.0, 7.356, 3.032], [2.081, 8.828, 3.032], [2.081, 10.299, 1.011], [0.0, 5.885, 5.054], [0.0, 7.356, 7.076], [2.081, 8.828, 7.076], [2.081, 10.299, 5.054], [4.161, 0.0, 1.011], [4.161, 1.471, 3.032], [6.242, 2.942, 3.032], [6.242, 4.414, 1.011], [4.161, 0.0, 5.054], [4.161, 1.471, 7.076], [6.242, 2.942, 7.076], [6.242, 4.414, 5.054], [4.161, 5.885, 1.011], [4.161, 7.356, 3.032], [6.242, 8.828, 3.032], [6.242, 10.299, 1.011], [4.161, 5.885, 5.054], [4.161, 7.356, 7.076], [6.242, 8.828, 7.076], [6.242, 10.299, 5.054]]}, "structure_after_relaxing": {"cell_A": [[8.323, 0.0, 0.0], [0.0, 11.77, 0.0], [0.0, 0.0, 8.069]], "symbols": ["In", "P", "In", "P", "In", "P", "In", "P", "In", "P", "In", "P", "Al", "P", "Al", "P", "In", "P", "In", "P", "Al", "P", "In", "P", "In", "P", "In", "P", "Al", "P", "In", "P"], "positions_A": [[0.021, -0.049, 0.993], [0.007, 1.483, 3.036], [2.098, 2.95, 3.087], [2.09, 4.401, 1.009], [0.018, -0.046, 5.058], [0.0, 1.508, 7.05], [2.099, 2.955, 7.001], [2.082, 4.61, 5.044], [0.017, 5.898, 0.986], [-0.001, 7.306, 3.132], [2.098, 8.784, 3.075], [2.082, 10.167, 0.91], [0.018, 5.919, 5.061], [0.105, 7.397, 6.947], [2.1, 8.797, 7.007], [2.186, 10.309, 5.142], [4.143, -0.049, 0.994], [4.149, 1.393, 3.136], [6.221, 2.959, 3.088], [6.233, 4.429, 1.001], [4.146, -0.029, 5.06], [4.159, 1.418, 6.951], [6.222, 2.958, 7.005], [6.24, 4.636, 5.06], [4.145, 5.892, 0.986], [4.161, 7.278, 3.123], [6.224, 8.785, 3.081], [6.245, 10.256, 1.01], [4.143, 5.912, 5.062], [4.057, 7.37, 6.959], [6.226, 8.783, 7.008], [6.137, 10.4, 5.045]]}}, "second_layer": {"material": "ZnS0.4375Te0.5625", "cell": "one special quasirandom structure of 32 atoms", "unstrained_a_by_Vegards_law_A": 5.774, "mean_strain_in_plane_percent": 1.92, "strain_along_growth_axis_percent": -1.18, "mean_tensile_stress_in_plane_GPa": 2.4, "mean_bond_lengths_A": {"Zn–S": 2.396, "Zn–Te": 2.633}, "band_gap_eV": {"HSE06": 1.935, "HSE06 with spin–orbit coupling": 1.8}, "HSE06_valleys_above_conduction_edge_eV": {"Γ": [0.0], "L": [0.83, 0.82, 1.02, 1.04], "X": [1.17, 1.18, 1.06], "Δ": [1.24, 1.24, 1.17]}, "splitting_of_top_two_valence_bands_from_its_parents_under_this_strain_eV": 0.145, "small_cells_own_highest_level_above_the_valence_edge_eV": 0.086, "structure_before_relaxing": {"cell_A": [[8.323, 0.0, 0.0], [0.0, 11.77, 0.0], [0.0, 0.0, 8.073]], "symbols": ["Zn", "S", "Zn", "S", "Zn", "Te", "Zn", "Te", "Zn", "S", "Zn", "S", "Zn", "Te", "Zn", "S", "Zn", "Te", "Zn", "Te", "Zn", "Te", "Zn", "Te", "Zn", "S", "Zn", "S", "Zn", "Te", "Zn", "Te"], "positions_A": [[0.0, 0.0, 1.009], [0.0, 1.471, 3.027], [2.081, 2.942, 3.027], [2.081, 4.414, 1.009], [0.0, 0.0, 5.046], [0.0, 1.471, 7.064], [2.081, 2.942, 7.064], [2.081, 4.414, 5.046], [0.0, 5.885, 1.009], [0.0, 7.356, 3.027], [2.081, 8.828, 3.027], [2.081, 10.299, 1.009], [0.0, 5.885, 5.046], [0.0, 7.356, 7.064], [2.081, 8.828, 7.064], [2.081, 10.299, 5.046], [4.161, 0.0, 1.009], [4.161, 1.471, 3.027], [6.242, 2.942, 3.027], [6.242, 4.414, 1.009], [4.161, 0.0, 5.046], [4.161, 1.471, 7.064], [6.242, 2.942, 7.064], [6.242, 4.414, 5.046], [4.161, 5.885, 1.009], [4.161, 7.356, 3.027], [6.242, 8.828, 3.027], [6.242, 10.299, 1.009], [4.161, 5.885, 5.046], [4.161, 7.356, 7.064], [6.242, 8.828, 7.064], [6.242, 10.299, 5.046]]}, "structure_after_relaxing": {"cell_A": [[8.323, 0.0, 0.0], [0.0, 11.77, 0.0], [0.0, 0.0, 8.069]], "symbols": ["Zn", "S", "Zn", "S", "Zn", "Te", "Zn", "Te", "Zn", "S", "Zn", "S", "Zn", "Te", "Zn", "S", "Zn", "Te", "Zn", "Te", "Zn", "Te", "Zn", "Te", "Zn", "S", "Zn", "S", "Zn", "Te", "Zn", "Te"], "positions_A": [[0.026, -0.174, 1.159], [0.08, 1.378, 2.971], [1.939, 2.896, 2.866], [2.048, 4.476, 1.1], [0.189, -0.036, 4.874], [0.044, 1.396, 7.098], [2.063, 3.091, 7.249], [2.056, 4.469, 4.985], [0.155, 5.917, 1.168], [0.043, 7.465, 2.961], [2.066, 8.812, 2.989], [2.063, 10.266, 1.083], [0.008, 6.099, 4.87], [0.05, 7.453, 7.11], [2.061, 9.099, 7.065], [2.044, 10.245, 4.953], [4.175, -0.322, 1.056], [4.129, 1.419, 2.977], [6.44, 2.711, 3.023], [6.256, 4.464, 1.08], [3.96, -0.167, 5.002], [4.092, 1.382, 7.108], [6.222, 2.913, 7.055], [6.264, 4.477, 4.965], [3.986, 5.889, 1.18], [4.102, 7.462, 2.961], [6.235, 8.682, 2.892], [6.279, 10.263, 1.115], [4.146, 6.059, 4.854], [4.119, 7.456, 7.105], [6.265, 8.961, 7.249], [6.265, 10.282, 4.985]]}}, "superlattice_before_relaxing": {"cell_A": [[8.323, 0.0, 0.0], [0.0, 11.77, 0.0], [0.0, 0.0, 32.277]], "symbols": ["In", "P", "In", "P", "In", "P", "In", "P", "In", "P", "In", "P", "Al", "P", "Al", "P", "In", "P", "In", "P", "Al", "P", "In", "P", "In", "P", "In", "P", "Al", "P", "In", "P", "In", "P", "In", "P", "In", "P", "In", "P", "In", "P", "In", "P", "Al", "P", "Al", "P", "In", "P", "In", "P", "Al", "P", "In", "P", "In", "P", "In", "P", "Al", "P", "In", "P", "Zn", "S", "Zn", "S", "Zn", "Te", "Zn", "Te", "Zn", "S", "Zn", "S", "Zn", "Te", "Zn", "S", "Zn", "Te", "Zn", "Te", "Zn", "Te", "Zn", "Te", "Zn", "S", "Zn", "S", "Zn", "Te", "Zn", "Te", "Zn", "S", "Zn", "S", "Zn", "Te", "Zn", "Te", "Zn", "S", "Zn", "S", "Zn", "Te", "Zn", "S", "Zn", "Te", "Zn", "Te", "Zn", "Te", "Zn", "Te", "Zn", "S", "Zn", "S", "Zn", "Te", "Zn", "Te"], "positions_A": [[0.021, 11.721, 0.993], [0.007, 1.483, 3.036], [2.098, 2.95, 3.087], [2.09, 4.401, 1.009], [0.018, 11.724, 5.058], [0.0, 1.508, 7.05], [2.099, 2.955, 7.001], [2.082, 4.61, 5.044], [0.017, 5.898, 0.986], [8.322, 7.306, 3.132], [2.098, 8.784, 3.075], [2.082, 10.167, 0.91], [0.018, 5.919, 5.061], [0.105, 7.397, 6.947], [2.1, 8.797, 7.007], [2.186, 10.309, 5.142], [4.143, 11.721, 0.994], [4.149, 1.393, 3.136], [6.221, 2.959, 3.088], [6.233, 4.429, 1.001], [4.146, 11.741, 5.06], [4.159, 1.418, 6.951], [6.222, 2.958, 7.005], [6.24, 4.636, 5.06], [4.145, 5.892, 0.986], [4.161, 7.278, 3.123], [6.224, 8.785, 3.081], [6.245, 10.256, 1.01], [4.143, 5.912, 5.062], [4.057, 7.37, 6.959], [6.226, 8.783, 7.008], [6.137, 10.4, 5.045], [0.021, 11.721, 9.062], [0.007, 1.483, 11.106], [2.098, 2.95, 11.156], [2.09, 4.401, 9.078], [0.018, 11.724, 13.127], [0.0, 1.508, 15.119], [2.099, 2.955, 15.07], [2.082, 4.61, 13.113], [0.017, 5.898, 9.055], [8.322, 7.306, 11.201], [2.098, 8.784, 11.144], [2.082, 10.167, 8.979], [0.018, 5.919, 13.13], [0.105, 7.397, 15.017], [2.1, 8.797, 15.077], [2.186, 10.309, 13.211], [4.143, 11.721, 9.063], [4.149, 1.393, 11.205], [6.221, 2.959, 11.158], [6.233, 4.429, 9.07], [4.146, 11.741, 13.129], [4.159, 1.418, 15.02], [6.222, 2.958, 15.074], [6.24, 4.636, 13.13], [4.145, 5.892, 9.055], [4.161, 7.278, 11.192], [6.224, 8.785, 11.15], [6.245, 10.256, 9.08], [4.143, 5.912, 13.131], [4.057, 7.37, 15.028], [6.226, 8.783, 15.078], [6.137, 10.4, 13.115], [0.026, 11.596, 17.298], [0.08, 1.378, 19.11], [1.939, 2.896, 19.005], [2.048, 4.476, 17.238], [0.189, 11.734, 21.012], [0.044, 1.396, 23.236], [2.063, 3.091, 23.387], [2.056, 4.469, 21.123], [0.155, 5.917, 17.306], [0.043, 7.465, 19.099], [2.066, 8.812, 19.128], [2.063, 10.266, 17.222], [0.008, 6.099, 21.009], [0.05, 7.453, 23.248], [2.061, 9.099, 23.203], [2.044, 10.245, 21.092], [4.175, 11.448, 17.195], [4.129, 1.419, 19.115], [6.44, 2.711, 19.162], [6.256, 4.464, 17.219], [3.96, 11.603, 21.14], [4.092, 1.382, 23.246], [6.222, 2.913, 23.194], [6.264, 4.477, 21.103], [3.986, 5.889, 17.319], [4.102, 7.462, 19.099], [6.235, 8.682, 19.03], [6.279, 10.263, 17.254], [4.146, 6.059, 20.992], [4.119, 7.456, 23.243], [6.265, 8.961, 23.387], [6.265, 10.282, 21.123], [0.026, 11.596, 25.367], [0.08, 1.378, 27.179], [1.939, 2.896, 27.074], [2.048, 4.476, 25.307], [0.189, 11.734, 29.081], [0.044, 1.396, 31.305], [2.063, 3.091, 31.456], [2.056, 4.469, 29.192], [0.155, 5.917, 25.375], [0.043, 7.465, 27.168], [2.066, 8.812, 27.197], [2.063, 10.266, 25.291], [0.008, 6.099, 29.078], [0.05, 7.453, 31.317], [2.061, 9.099, 31.272], [2.044, 10.245, 29.161], [4.175, 11.448, 25.264], [4.129, 1.419, 27.184], [6.44, 2.711, 27.231], [6.256, 4.464, 25.288], [3.96, 11.603, 29.209], [4.092, 1.382, 31.315], [6.222, 2.913, 31.263], [6.264, 4.477, 29.172], [3.986, 5.889, 25.388], [4.102, 7.462, 27.168], [6.235, 8.682, 27.099], [6.279, 10.263, 25.323], [4.146, 6.059, 29.061], [4.119, 7.456, 31.312], [6.265, 8.961, 31.457], [6.265, 10.282, 29.192]]}, "superlattice_after_relaxing": {"cell_A": [[8.323, 0.0, 0.0], [0.0, 11.77, 0.0], [0.0, 0.0, 32.277]], "symbols": ["In", "P", "In", "P", "In", "P", "In", "P", "In", "P", "In", "P", "Al", "P", "Al", "P", "In", "P", "In", "P", "Al", "P", "In", "P", "In", "P", "In", "P", "Al", "P", "In", "P", "In", "P", "In", "P", "In", "P", "In", "P", "In", "P", "In", "P", "Al", "P", "Al", "P", "In", "P", "In", "P", "Al", "P", "In", "P", "In", "P", "In", "P", "Al", "P", "In", "P", "Zn", "S", "Zn", "S", "Zn", "Te", "Zn", "Te", "Zn", "S", "Zn", "S", "Zn", "Te", "Zn", "S", "Zn", "Te", "Zn", "Te", "Zn", "Te", "Zn", "Te", "Zn", "S", "Zn", "S", "Zn", "Te", "Zn", "Te", "Zn", "S", "Zn", "S", "Zn", "Te", "Zn", "Te", "Zn", "S", "Zn", "S", "Zn", "Te", "Zn", "S", "Zn", "Te", "Zn", "Te", "Zn", "Te", "Zn", "Te", "Zn", "S", "Zn", "S", "Zn", "Te", "Zn", "Te"], "positions_A": [[0.001, 11.679, 1.182], [0.001, 1.504, 3.152], [2.098, 2.956, 3.144], [2.08, 4.346, 1.019], [0.025, 11.703, 5.152], [0.008, 1.485, 7.146], [2.104, 2.938, 7.085], [2.084, 4.6, 5.126], [-0.002, 5.77, 1.205], [8.32, 7.297, 3.246], [2.097, 8.768, 3.123], [2.081, 10.239, 1.023], [0.025, 5.914, 5.173], [0.114, 7.388, 7.052], [2.106, 8.784, 7.096], [2.191, 10.282, 5.219], [4.15, 11.682, 1.277], [4.152, 1.425, 3.316], [6.219, 2.966, 3.177], [6.229, 4.337, 1.032], [4.148, 11.72, 5.185], [4.165, 1.4, 7.06], [6.23, 2.937, 7.077], [6.244, 4.637, 5.15], [4.151, 5.783, 1.145], [4.161, 7.26, 3.212], [6.223, 8.772, 3.13], [6.232, 10.251, 1.067], [4.143, 5.906, 5.162], [4.062, 7.36, 7.059], [6.234, 8.768, 7.093], [6.14, 10.376, 5.12], [0.031, 11.702, 9.167], [0.015, 1.467, 11.212], [2.109, 2.931, 11.25], [2.099, 4.383, 9.171], [0.04, 11.71, 13.242], [0.026, 1.41, 15.305], [2.105, 2.89, 15.159], [2.095, 4.576, 13.235], [0.029, 5.881, 9.15], [8.331, 7.272, 11.302], [2.106, 8.748, 11.235], [2.09, 10.144, 9.074], [0.035, 5.902, 13.246], [0.15, 7.385, 15.124], [2.111, 8.794, 15.141], [2.203, 10.296, 13.281], [4.153, 11.695, 9.154], [4.166, 1.384, 11.268], [6.235, 2.954, 11.211], [6.244, 4.418, 9.133], [4.152, 11.728, 13.175], [4.152, 1.314, 15.102], [6.232, 2.812, 15.041], [6.252, 4.604, 13.202], [4.154, 5.877, 9.154], [4.174, 7.247, 11.303], [6.238, 8.761, 11.249], [6.255, 10.232, 9.175], [4.15, 5.898, 13.261], [4.035, 7.335, 15.181], [6.239, 8.695, 15.131], [6.15, 10.38, 13.22], [0.021, 11.672, 17.101], [0.083, 1.376, 19.02], [1.935, 2.911, 18.948], [2.055, 4.513, 17.196], [0.175, 11.758, 20.924], [0.042, 1.414, 23.151], [2.057, 3.11, 23.308], [2.052, 4.483, 21.048], [0.195, 6.058, 17.071], [0.046, 7.488, 18.993], [2.072, 8.827, 19.064], [2.082, 10.181, 17.057], [0.0, 6.105, 20.891], [0.045, 7.466, 23.14], [2.058, 9.118, 23.106], [2.041, 10.277, 20.998], [4.184, 11.551, 16.906], [4.123, 1.411, 18.953], [6.441, 2.715, 19.097], [6.268, 4.568, 17.224], [3.964, 11.634, 21.019], [4.085, 1.405, 23.144], [6.222, 2.924, 23.143], [6.26, 4.475, 21.044], [3.967, 6.008, 17.135], [4.105, 7.483, 19.015], [6.231, 8.705, 18.964], [6.276, 10.264, 17.162], [4.147, 6.061, 20.887], [4.112, 7.467, 23.138], [6.258, 8.966, 23.303], [6.258, 10.304, 21.046], [0.018, 11.605, 25.268], [0.066, 1.388, 27.079], [1.93, 2.906, 26.992], [2.038, 4.488, 25.218], [0.152, 11.724, 28.962], [0.009, 1.493, 31.112], [2.057, 3.12, 31.337], [2.038, 4.499, 29.074], [0.149, 5.937, 25.273], [0.033, 7.488, 27.07], [2.059, 8.845, 27.113], [2.057, 10.284, 25.196], [-0.022, 6.106, 28.964], [0.012, 7.473, 31.208], [2.058, 9.13, 31.228], [2.027, 10.257, 29.089], [4.163, 11.484, 25.167], [4.118, 1.423, 27.128], [6.428, 2.728, 27.181], [6.246, 4.48, 25.233], [3.96, 11.599, 29.165], [4.123, 1.489, 31.22], [6.231, 3.08, 31.365], [6.251, 4.485, 29.138], [3.968, 5.903, 25.277], [4.091, 7.481, 27.054], [6.218, 8.693, 26.992], [6.264, 10.284, 25.225], [4.145, 6.047, 28.91], [4.127, 7.479, 31.14], [6.237, 9.014, 31.392], [6.25, 10.276, 29.091]]}, "run_times": ["r²SCAN+rVV10 relaxation of a strained layer in VASP, 2 runs (32 atoms): 722 to 1,896 s each on 16 vCPUs (AMD EPYC).", "r²SCAN and HSE06 levels of a strained layer in VASP, 2 runs (32 atoms): 1,209 to 1,723 s each on 16 vCPUs (AMD EPYC).", "r²SCAN levels of a strained layer, without and with spin–orbit coupling, in VASP, 2 runs (32 atoms): 580 to 960 s each on 16 vCPUs (Intel Xeon).", "r²SCAN relaxation of the superlattice in VASP (128 atoms): 2,423 s on 60 vCPUs (Intel Xeon)."]}